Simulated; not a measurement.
{"formula": "Ga5Al7", "space_group": "C2/m", "property": "orbital make-up of the electronic states", "method": {"name": "r²SCAN, with Löwdin's projections of the states", "program": "our DFT code", "known_error": "In our tests on 61 crystals, our DFT code and VASP agreed within 0.05 eV on a centre and 1 point on a share nine times in ten, but another choice of orbitals often changes a share by 10 to 60% of itself, and typically moves a centre by 0.1 eV, or by 0.3 for an early metal's d and 0.7 for a metal's p."}, "notes": ["Our DFT code projects the states on free atoms' orbitals, made orthogonal by Löwdin's method, and our own script averages over energy, so counts and shares are approximate.", "A shell's centre is the mean energy of the middle 80% of its filled states, over all its element's atoms, and its marks are the means around their 10% and 90% points. Its count includes its share of the bonds, so a formally empty shell has one too.", "Energies are from the Fermi level, and states are counted down to −17 eV. A shell may have gaps between its marks, so its centre is a mean and needn't be a level. Weight in a distant band can pull a mark far out, and the centre too.", "Densities of states are of both spins, and are converged to about 5%, except beside narrow peaks and in dips. Those at the Fermi level are averaged over about 0.1 eV, so beside a steep edge they take in its tail.", "The rest of the states lies in shells that aren't named, such as most elements' outer s, or in no orbital, as between the atoms."], "values": {"filled_shells": {"Ga 4s": {"electrons_per_atom": 1.2, "centre_eV": -5.49, "lower_mark_eV": -10.5, "upper_mark_eV": -1.0}, "Ga 4p": {"electrons_per_atom": 2.0, "centre_eV": -4.55, "lower_mark_eV": -9.4, "upper_mark_eV": -0.8}, "Al 3p": {"electrons_per_atom": 1.9, "centre_eV": -4.69, "lower_mark_eV": -9.6, "upper_mark_eV": -0.8}}, "states_at_the_fermi_level_per_eV_per_atom": 0.36, "mean_states_per_eV_per_atom_in_ranges_from_the_fermi_level": {"−1.5 to 0 eV": 0.35, "−0.3 to 0 eV": 0.36, "0 to 0.3 eV": 0.38, "0 to 1.5 eV": 0.39}, "shares_at_the_fermi_level_percent": {"Al 3p": 37, "Ga 4p": 28, "Ga 4s": 13, "the rest": 22}, "states_at_the_fermi_level_per_eV_per_atom_of_its_element": {"Ga 4s": 0.11, "Ga 4p": 0.24, "Al 3p": 0.23}}, "structure": {"cell": {"a": 14.558, "b": 2.896, "c": 10.562, "beta": 116.98}, "sites": [["Ga", "2a", 0, 0, 0], ["Ga", "4i", 0.1628, 0, 0.4924], ["Ga", "4i", 0.3028, 0, 0.248], ["Al", "2d", 0, 0.5, 0.5], ["Al", "4i", 0.0293, 0, 0.7515], ["Al", "4i", 0.3336, 0, 0.0025], ["Al", "4i", 0.3615, 0, 0.7518]], "relaxed_in": "r²SCAN", "starting_structure": "a calculated one from the Alexandria database"}, "ground_state": {"method": "r²SCAN", "program": "our DFT code", "energy_above_hull_meV_per_atom": 91, "magnetic_order": "none"}, "notes_on_the_results": {"notes": ["Within 1.5 eV of the Fermi level the density of states, per eV and atom and averaged over about 0.1 eV, is highest (0.40) at +0.90 eV. Within 1.5 eV of the Fermi level it is lowest (0.33) at −1.10 eV."]}, "run_times": {"this_property": ["Our DFT code, r²SCAN single point with density of states (12 atoms, 13×13×13 k-mesh, 23×23×23 k-mesh for the density of states): 3.5 min on 16 vCPUs (AMD EPYC)."]}}